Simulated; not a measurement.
{"formula": "C8H3Cl2FN2", "space_group": "P2_1/c", "property": "Bader charges", "method": {"name": "r²SCAN+rVV10, with Bader's analysis of the density", "program": "our DFT code", "known_error": "In our tests on over 100 crystals, our DFT code's and VASP's mean charges of an element differed by 0.01 e in the median, and by about 0.3 e at most, in perchlorates, where our DFT code's match a calculation with all the electrons."}, "notes": ["Sites are numbered by element in the order of the structure's list, and are given only where an element's atoms differ by 0.05 e or more.", "A Bader charge is not an oxidation state: in a salt it's usually smaller, and in an alloy it also counts how the atoms share the space.", "Our own script averages the atoms' charges, and gives any maximum of the density on a bond between two like atoms of a non-metal or metalloid to those atoms.", "The remaining notes are on the crystal's structure and ground state.", "In a crystal of molecules, the gap in r²SCAN+rVV10 was typically 35 to 45% narrower than by G₀W₀ in our tests."], "values": {"mean_charges_e": {"C": 0.4, "H": 0.12, "N": -1.26, "Cl": -0.18, "F": -0.69}, "charges_of_unlike_sites_e": {"C1": 0.76, "C2": 0.02, "C3": 0.0, "C4": 1.37, "C5": 0.51, "C6": 0.02, "C7": 0.04, "C8": 0.49, "Cl1": -0.15, "Cl2": -0.21}, "mean_basin_volumes_Å3": {"C": 8.8, "H": 5.9, "N": 15.3, "Cl": 28.8, "F": 15.7}}, "structure": {"cell": {"a": 3.687, "b": 14.874, "c": 14.177, "beta": 98.77}, "sites": [["C", "4e", 0.0488, 0.2462, 0.2432], ["C", "4e", 0.2252, 0.1653, 0.2767], ["C", "4e", 0.2295, 0.0858, 0.223], ["C", "4e", 0.2271, 0.1883, 0.8854], ["C", "4e", 0.405, 0.1679, 0.3732], ["C", "4e", 0.4075, 0.011, 0.2631], ["C", "4e", 0.4118, 0.5911, 0.0863], ["C", "4e", 0.4159, 0.5159, 0.1422], ["H", "4e", 0.0901, 0.0843, 0.15], ["H", "4e", 0.2713, 0.5924, 0.0135], ["H", "4e", 0.4103, 0.5516, 0.7247], ["N", "4e", 0.0458, 0.1815, 0.796], ["N", "4e", 0.404, 0.2437, 0.4273], ["Cl", "4e", 0.1797, 0.7477, 0.8717], ["Cl", "4e", 0.2221, 0.0904, 0.9524], ["F", "4e", 0.2411, 0.0581, 0.6052]], "relaxed_in": "r²SCAN+rVV10", "starting_structure": "a measured one from the Crystallography Open Database"}, "ground_state": {"method": "r²SCAN+rVV10", "program": "our DFT code", "energy_above_hull_meV_per_atom": 247, "magnetic_order": "none"}, "notes_on_the_results": {"notes": ["The remaining notes are on the crystal's structure and ground state.", "Its volume ends 7% smaller than in the measured structure from which it began. The calculation leaves out thermal and zero-point expansion."]}, "run_times": {"this_property": ["Our DFT code, r²SCAN+rVV10 single point with Bader charges (64 atoms, 56 k-points): 61 s on 16 vCPUs (Intel Xeon)."]}}